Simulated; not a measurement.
{"formula": "Ca4Ni3Cu", "space_group": "Pmm2", "property": "plasma frequency and Fermi velocity", "method": {"name": "r²SCAN", "program": "The DFT code and BoltzTraP2 26.3.1", "known_error": "In our tests on 28 metals, its plasma frequencies missed the measured ones by 13% in the median and were mostly too high, most of all in the magnets Fe and FeSn, at 1.7 and 2.6 times the measured."}, "notes": ["BoltzTraP2 interpolated the bands from 516 irreducible k-points. The sums over the Fermi surface are at 300 K, without spin–orbit coupling. The plasma frequency is Drude's, unscreened. All electrons are taken to have one mean free path λ, which isn't calculated. Correlations that make electrons heavier are left out."], "structure": {"cell": {"a": 4.062, "b": 4.207, "c": 10.39}, "sites": [["Ca", "1a", 0, 0, 0], ["Ca", "1b", 0, 0.5, 0.4993], ["Ca", "1c", 0.5, 0, 0.7097], ["Ca", "1d", 0.5, 0.5, 0.2195], ["Ni", "1a", 0, 0, 0.3112], ["Ni", "1b", 0, 0.5, 0.8025], ["Ni", "1c", 0.5, 0, 0.4037], ["Cu", "1d", 0.5, 0.5, 0.9128]], "relaxed_in": "r²SCAN", "starting_structure": "a calculated one from the Alexandria database"}, "values": {"plasma_frequency_eV": 2.87, "rms_fermi_velocity_1e5_m_per_s": 3.43, "resistivity_times_mean_free_path_1e-16_ohm_m2": 24.0, "lowest_plasma_frequency_eV": 2.43, "highest_plasma_frequency_eV": 3.22, "resistivity_times_mean_free_path_along_best_axis_1e-16_ohm_m2": 17.8, "resistivity_times_mean_free_path_along_worst_axis_1e-16_ohm_m2": 29.1}, "ground_state": {"method": "r²SCAN", "program": "dft", "energy_above_hull_meV_per_atom": 41, "magnetic_order": "none"}, "notes_on_the_results": {"notes": ["The plasma frequency is 3.22 eV along a, 2.91 along b and 2.43 along c, with a root mean square of 2.87. On their own k-mesh, these sums have 0.60 states per eV and atom at the Fermi level.", "The resistivity times λ is 17.8 × 10⁻¹⁶ Ω m² along a, 29.0 along b and 29.1 along c, with a harmonic mean of 24.0."]}, "run_times": {"this_property": ["r²SCAN single point with band energies (8 atoms, 252 k-points, bands at 82 k-points): 35 s on 4 vCPUs (AMD EPYC).", "r²SCAN single point with band energies, 4 runs (8 atoms, 252 k-points): from 15 s (bands at 210 k-points) to 33 s (bands at 320 k-points) on 16 vCPUs (AMD EPYC), summing to 89 s.", "BoltzTraP2, band interpolation and Boltzmann transport, 3 runs (8 atoms): from 4 s (5 bands, 82 irreducible k-points) to 5 s (6 bands, 516 irreducible k-points) on 4 vCPUs (Intel Xeon), summing to 13 s.", "Together these used 27 vCPU-minutes."]}}